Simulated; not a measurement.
{"material": "amorphous As₄₂Se₅₈", "family": "selector and phase-change alloys", "design": {"base": "As", "second": "Se", "second_percent": 58, "third": null, "third_percent": 0, "fourth": null, "fourth_percent": 0}, "nominal_atomic_percent": {"As": 42.0, "Se": 58.0}, "method": "A learned potential (a NEP) cooled 6 melts of about 100 atoms (starting temperature 1200 K) at 0.7 K/ps, under 0.3 GPa, and another, PET-MAD, annealed them. r²SCAN+rVV10 then relaxed each glass's atoms and volume at 0 K. The melts were cooled under a load, which was chosen to bring six trial glasses near their measured densities. So fast a quench leaves more disorder than a real glass has, and the composition may really crystallise or unmix. VASP then calculated the cells in r²SCAN+rVV10 at one k-point, without spin. A cell counts as relaxed if no force is over 0.15 eV/Å. A learned potential proposes how the ions follow a strain or a field, and directions in which it slides are pinned. That can leave one cell's modulus a fifth too high. The moduli are Voigt's averages, an upper bound. Neighbours are counted within 0.4 Å of the sum of their covalent radii but not across four-membered rings, and their means are over the atoms. The mean bond length averages each kind of bond's median. The formation energy is from the elements' crystals and molecules, whose runs had their own cutoff and k-meshes, with no correction. The electrons' responses are plain r²SCAN's. The spectrum is of independent electrons on a finer mesh, with the empty bands raised by HSE06's shift. Tauc's line is fitted where α is 100,000 to 400,000 per cm. The index is at 1550 nm, from that spectrum alone. The index leaves out the defects' absorption, below the Tauc gap or under 0.25 eV in r²SCAN. A nearly gapless cell's index can be a fifth from the others'.", "check_against_measurements": {"summary": "Against measurements on chalcogenide films and glasses, this method's mean error, and its root-mean-square error in a change, were: density 3% low and 4% (32 cases, and 1 with no value); Young's modulus 14% low and 20% (32 cases); index 7% high and 11% (18 cases); dielectric constant κ 4% high and 24% (8 cases, and 2 with no value); Tauc gap 22% low and 29% (27 cases). Over amorphous materials of all sorts, they were 1% high and 2% for 50 bond lengths, and 1% high and 13% for 53 coordination numbers. Between like materials the Tauc gap did no better than predicting no change. There were too few cases to judge dielectric constant κ. No formation energy or thermal conductivity was compared.", "properties": {"density": {"bar": "met", "least_change_taken_as_resolved": "10%"}, "Young's modulus": {"bar": "missed, with an error in a change of 20%, against a bar of 13% and 44% for predicting no change", "least_change_taken_as_resolved": "22%"}, "refractive index": {"bar": "missed, with an error in a change of 11%, against a bar of 3.5% and 22% for predicting no change", "least_change_taken_as_resolved": "13%"}, "mean bond length": {"bar": "missed, with an error in a change of 2.7% among films, against a bar of 2% and 22% for predicting no change", "least_change_taken_as_resolved": "4%"}, "mean coordination number": {"bar": "missed, with an error in a change of 13% (15% among films), against a bar of 10% and 69% for predicting no change", "least_change_taken_as_resolved": "17%"}}, "failed": {"Tauc gap, between like materials": "an error in a change of 29%, against a bar of 9% and 24% for predicting no change"}}, "remarks": ["Tauc's line is fitted to the cells' mean r²SCAN spectrum of independent electrons, raised by that much, where α is 100,000 to 400,000 cm⁻¹."], "density_g_per_cm3": {"mean": 4.447, "standard_error": 0.022, "cells": 6}, "youngs_modulus_gpa": {"mean": 15.371, "standard_error": 0.726, "cells": 6}, "refractive_index": {"mean": 2.842, "standard_error": 0.032, "cells": 4}, "static_dielectric_constant": {"mean": 10.593, "standard_error": 0.854, "cells": 3}, "tauc_gap_ev": {"mean": 1.601, "standard_error": 0.015, "cells": 4}, "mean_coordination": {"mean": 2.42, "standard_error": 0.0, "cells": 6}, "mean_bond_length_angstrom": {"mean": 2.43, "standard_error": 0.001, "cells": 6}, "formation_energy_ev_per_atom": {"mean": -0.04, "standard_error": 0.002, "cells": 6}, "reuss_lower_bound_on_youngs_modulus_gpa": 13.147, "neighbours": {"As": {"As": {"number": 0.325, "median_distance_angstrom": 2.519}, "Se": {"number": 2.675, "median_distance_angstrom": 2.425}}, "Se": {"As": {"number": 1.937, "median_distance_angstrom": 2.425}, "Se": {"number": 0.063, "median_distance_angstrom": 2.358}}}, "spectrum": {"note": "Near and below the gap it includes the defect states that so fast a quench leaves.", "photon_energy_ev": [0.6, 1.1, 1.6, 2.1, 2.6, 3.1, 3.6, 4.1, 4.6], "epsilon_2": [0.019, 0.29, 0.244, 1.809, 5.352, 8.012, 9.417, 10.029, 10.118]}, "notes_on_the_results": {"remarks": ["Cell 3 gave no response to a field. The electrons didn't reach self-consistency.", "HSE06's highest filled and lowest empty levels at Γ, which may be a defect's, lie 1.96, 0.80, 1.73, 1.83 eV apart in the cells. It puts the six levels on each side of the gap 0.50 eV further apart, on average, than r²SCAN does.", "The cells' own indices are 2.807, 2.933, 2.830, 2.793, and those cells' mean density is 4.434 g/cm³."]}, "run_times": ["melt and quench on a learned NEP in LAMMPS, and an anneal on PET-MAD-S 1.6, 6 runs (100 atoms): 888 to 1,124 s each on 4 vCPUs (AMD EPYC).", "r²SCAN+rVV10 relaxation in VASP, 6 runs (100 atoms): 421 to 1,411 s each on 16 vCPUs (AMD EPYC, Intel Xeon).", "r²SCAN response to a field in VASP, 3 runs (100 atoms): 1,342 to 3,246 s each on 16 vCPUs (AMD EPYC).", "r²SCAN+rVV10 force constants in VASP, 3 runs (100 atoms): 529 to 800 s each on 16 vCPUs (AMD EPYC).", "r²SCAN+rVV10 elastic constants in VASP, 6 runs (100 atoms): 658 to 984 s each on 16 vCPUs (AMD EPYC, Intel Xeon).", "HSE06 levels in VASP, 4 runs (100 atoms): 150 to 220 s each on 16 vCPUs (AMD EPYC).", "r²SCAN optical spectrum in VASP, 4 runs (100 atoms): 362 to 926 s each on 16 vCPUs (AMD EPYC, Intel Xeon).", "r²SCAN response to a field in VASP, with no result: 5,145 s on 16 vCPUs (AMD EPYC)."]}